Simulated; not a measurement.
{"formula": "K2(BF4)F2", "space_group": "Cm", "property": "electric field gradients and quadrupole couplings", "method": {"name": "r²SCAN", "program": "dft", "known_error": "In our tests on 74 crystals, none a known magnet or with a U, 83 quadrupole couplings lay typically 10% from the measured ones, but small ones can be far off, and in four salts with nearly degenerate d orbitals Fe's Mössbauer splittings were mostly 1.6 to 3 times too large."}, "notes": ["The gradients are for atoms at rest. Vzz is the tensor's principal value of largest size. A coupling is the size of eQVzz/h, for the isotope's tabulated quadrupole moment Q (Stone, IAEA, INDC(NDS)-0833, 2021). A site's number counts its element's sites in the structure's order.", "The gradients are those of the magnetic state, whose order, uneven filling of the orbitals or slight distortion can give a site a gradient or an asymmetry that the structure's symmetry forbids. Where it makes a site's atoms differ, the largest is given. An NQR line leaves out the hyperfine field of that order, which would split it.", "The remaining notes are on the crystal's structure and ground state.", "Where the moments lie on non-metals, the gap in r²SCAN can be far narrower than a hybrid functional's.", "r²SCAN can choose the wrong magnetic order, or give one to a crystal that really has none."], "caution": "Some of these results are doubtful; see the notes after them.", "values": {"sites": {"K1": {"Vzz_1e21_V_per_m2": 2.21, "asymmetry": 0.02, "isotope": "39K", "quadrupole_coupling_size_MHz": 3.22, "highest_NQR_line_MHz": 1.61}, "K2": {"Vzz_1e21_V_per_m2": -2.36, "asymmetry": 0.86, "isotope": "39K", "quadrupole_coupling_size_MHz": 3.45, "highest_NQR_line_MHz": 1.93}, "B": {"Vzz_1e21_V_per_m2": -0.29, "asymmetry": 0.44, "Vzz_axis": "at 23° to its shortest bond (to F)", "isotope": "11B", "quadrupole_coupling_size_MHz": 0.287, "highest_NQR_line_MHz": 0.148}, "F1": {"Vzz_1e21_V_per_m2": 14.3, "asymmetry": 0.03}, "F2": {"Vzz_1e21_V_per_m2": 14.8, "asymmetry": 0.09}, "F3": {"Vzz_1e21_V_per_m2": 14.2, "asymmetry": 0.11}, "F4": {"Vzz_1e21_V_per_m2": 24.9, "asymmetry": 0.02}}}, "structure": {"cell": {"a": 9.607, "b": 5.478, "c": 4.99, "beta": 92.66}, "sites": [["K", "2a", 0, 0, 0], ["K", "2a", 0.3031, 0, 0.5123], ["B", "2a", 0.6186, 0, 0.5835], ["F", "2a", 0.5707, 0, 0.8417], ["F", "2a", 0.7635, 0, 0.5757], ["F", "4b", 0.0648, 0.2885, 0.4519], ["F", "4b", 0.28, 0.1775, 0.0165]], "relaxed_in": "r²SCAN", "starting_structure": "a calculated one from the Alexandria database"}, "ground_state": {"method": "r²SCAN", "program": "dft", "energy_above_hull_meV_per_atom": 41, "magnetic_order": "antiferromagnetic", "kind_of_order_is_decided_in_this_method": false}, "notes_on_the_results": {"notes": ["By Löwdin's projections, B's p orbital along the axis of Vzz holds 0.53 electrons, and the two across it 0.52 each on average. These counts move charge from anions to cations, so they compare only between sites with like neighbours, and to about 0.03 electron. In our tests an imbalance of under 0.2 electron followed the gradient poorly.", "Where the asymmetry is near 1, Vzz's sign and axis say little.", "The remaining notes are on the crystal's structure and ground state.", "The magnetic order is undecided, since the lowest states are too close to rank with confidence.", "The gap depends on the order: in r²SCAN and on the same k-points, another state, with a net moment of 1.0 μB per formula unit, has a gap that is 0.17 eV narrower."]}, "run_times": {"this_property": ["r²SCAN single point with electric field gradients (18 atoms, 150 k-points, spin-polarised): 17 s on 16 vCPUs (AMD EPYC).", "r²SCAN single point (18 atoms, 150 k-points, spin-polarised): 73 s on 16 vCPUs (Intel Xeon).", "Together these used 24 vCPU-minutes."]}}